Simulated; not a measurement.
{"series": "cyclo[C(CHCH)CHCHCHCHCH]*, on the clean faces of conductors", "what_changes": "the face", "about": "These values are gathered from the members' own records, and the series may have further members that aren't given here. A pair of members is compared in the methods that have both. The methods disagree on it if two put it in opposite orders, each by more than any stated margin, and it's otherwise too close to tell if one is within that margin. Signs are counted likewise. A percentage is null where the mean size is within the margin. Agreement between methods doesn't show that they're right.", "quantities": [{"quantity": "the energy of 8 CH4(g) → cyclo[C(CHCH)CHCHCHCHCH]* + 12.5 H2(g), in eV", "methods_and_checks": ["Plane-wave PAW DFT. rev-vdW-DF2 made the structures and vibrations, from starts that learned potentials proposed, and r²SCAN+rVV10, optB88-vdW and RPBE are single points on those structures. optB88-vdW is close kin to rev-vdW-DF2, so their agreement shows little, and RPBE has no dispersion, so it binds large fragments too weakly. A star marks what is adsorbed. Each fragment is alone in its cell on a clean face, where a film that grows is crowded and rough. Energies are electronic, with no zero-point energy unless they say so. Against 9 binding energies of H, O and small molecules on Ru, Rh and Ir, derived from measurements, the mean absolute error was 0.33 eV (29% of the mean size) in rev-vdW-DF2, 0.49 (43%) in r²SCAN+rVV10, 0.33 (29%) in optB88-vdW and 0.29 (25%) in RPBE. In rev-vdW-DF2, all of them were too strong. RPBE's error is mostly that of NH₃ and two alkanes, which it binds too weakly or not at all. In rev-vdW-DF2, 7 differences between them of over 0.2 eV (0.61 on average) were 25% off, and 100% had the right sign. So rev-vdW-DF2 missed our pass mark (0.2 eV and 25%, with differences under 50% off and 85% right in sign). Trends between faces are barely tested. No measured case had a halogen, a precursor or a large ligand, or was on Mo or a compound."], "members": [{"member": "Mo(110)", "rev-vdW-DF2": 5.28, "r²SCAN+rVV10": 6.12, "optB88-vdW": 5.48, "RPBE": 8.3}, {"member": "Mo(111)", "rev-vdW-DF2": 6.28, "r²SCAN+rVV10": 7.1, "optB88-vdW": 6.43, "RPBE": 9.24}, {"member": "Mo(321)", "rev-vdW-DF2": 5.51, "r²SCAN+rVV10": 6.26, "optB88-vdW": 5.72, "RPBE": 8.43}, {"member": "Ru(0001)", "rev-vdW-DF2": 5.54, "r²SCAN+rVV10": 6.28, "optB88-vdW": 5.8, "RPBE": 8.8}, {"member": "Ru(10-11)", "rev-vdW-DF2": 5.31, "r²SCAN+rVV10": 6.08, "optB88-vdW": 5.48, "RPBE": 8.46}, {"member": "Ru(10-15)", "rev-vdW-DF2": 5.49, "r²SCAN+rVV10": 6.26, "optB88-vdW": 5.72, "RPBE": 8.62}], "agreement": {"margin": 0.05, "all methods but RPBE": {"on_each_member's_sign": {"agree": 6, "disagree": 0}, "on_each_pair's_order": {"agree": 11, "disagree": 0, "too_close_to_tell": 4}}, "all methods": {"on_each_member's_sign": {"agree": 6, "disagree": 0}, "on_each_pair's_order": {"agree": 10, "disagree": 0, "too_close_to_tell": 5}}, "r²SCAN+rVV10 against rev-vdW-DF2": {"on_each_member's_sign": {"agree": 6, "disagree": 0}, "on_each_pair's_order": {"agree": 11, "disagree": 0, "too_close_to_tell": 4}, "mean_difference": 0.782, "mean_absolute_difference_as_percent_of_the_mean_size": 14.0, "mean_absolute_difference_in_changes_between_members_as_percent_of_their_mean_size": 12.4}, "optB88-vdW against rev-vdW-DF2": {"on_each_member's_sign": {"agree": 6, "disagree": 0}, "on_each_pair's_order": {"agree": 11, "disagree": 0, "too_close_to_tell": 4}, "mean_difference": 0.203, "mean_absolute_difference_as_percent_of_the_mean_size": 3.7, "mean_absolute_difference_in_changes_between_members_as_percent_of_their_mean_size": 13.0}, "RPBE against rev-vdW-DF2": {"on_each_member's_sign": {"agree": 6, "disagree": 0}, "on_each_pair's_order": {"agree": 10, "disagree": 0, "too_close_to_tell": 5}, "mean_difference": 3.07, "mean_absolute_difference_as_percent_of_the_mean_size": 55.2, "mean_absolute_difference_in_changes_between_members_as_percent_of_their_mean_size": 41.7}}}]}